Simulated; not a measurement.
{"formula": "Li2AcNpF8", "space_group": "I-4", "property": "magnetic ordering temperature, exchange couplings and magnons", "method": {"name": "r²SCAN+U (U = 1 eV on Np) fit to collinear orders' energies, with a classical Monte Carlo", "program": "The DFT code and UppASD 6.0.2", "known_error": "Our tests had too few crystals with such spins to give its error."}, "notes": ["These values belong to the calculated collinear order, which may well not be the real one, and another order would have others.", "The couplings are from the energies of collinear orders, with the relaxed crystal held. 6 runs were made, in cells of up to 24 atoms. The k-meshes have 30 to 36 points. The order's distortion, which is averaged out of the structure, is left out of these runs too. It lowers the calculated order, so the model can understate that order's stability and its ordering temperature.", "The remaining notes are on the crystal's structure and ground state.", "The ground state's moments on neptunium are the spins alone, without the orbital moments that spin–orbit coupling brings. The real moments on neptunium, and their order, may be quite different, or they may vanish.", "With spin–orbit coupling a gap in r²SCAN+U is usually too narrow, so it needn't be nearer the real one than the gap without.", "r²SCAN+U can choose the wrong magnetic order, or give one to a crystal that really has none."], "caution": "The crystal's structure or ground state is in some doubt; see the notes after the results.", "structure": {"cell": {"a": 5.34, "c": 11.854}, "sites": [["Li", "2a", 0, 0, 0], ["Li", "2c", 0, 0.5, 0.25], ["Ac", "2b", 0, 0, 0.5], ["Np", "2d", 0, 0.5, 0.75], ["F", "8g", 0.1391, 0.2702, 0.9177], ["F", "8g", 0.1543, 0.7715, 0.3261]], "relaxed_in": "r²SCAN+U (U = 1 eV on Np)", "starting_structure": "a calculated one from the Alexandria database"}, "values": {"curie_temperature_K": null}, "ground_state": {"method": "r²SCAN+U", "program": "dft", "energy_above_hull_meV_per_atom": 66, "magnetic_order": "ferromagnetic", "kind_of_order_is_decided_in_this_method": false}, "notes_on_the_results": {"notes": ["Because of the f moments of Np, none of the figures below is given as a value.", "They are fitted to E = −Σ J e·e over pairs of unit vectors, so a positive J favours parallel spins. There are 3 couplings, out to 7.6 Å, which take in those of longer bonds. They have as many terms as there are energies, so nothing tests the fit. The spins are Np 4.0 μB, by the orders' net moments. Spin–orbit coupling is left out, and the functional describes the f moments of Np badly, so what follows may be far from the truth.", "No coupling reaches 0.01 meV, so its spins are as good as free, and there are no values.", "The remaining notes are on the crystal's structure and ground state.", "The magnetic order is undecided, since the lowest states are too close to rank with confidence.", "An order of the f orbitals strains the crystal by up to 0.5% and shifts atoms by up to 0.02 Å, which is averaged out in the structure that is given."]}, "run_times": {"this_property": ["r²SCAN+U single point, 4 runs (24 atoms, spin-polarised): from 47 s to 84 s (both of those: 36 k-points) on 16 vCPUs (Intel Xeon), summing to 4.5 min.", "r²SCAN+U single point, 2 runs (24 atoms, 36 k-points, spin-polarised): 2.6 to 4.8 min each on 4 vCPUs (Intel Xeon).", "Together these used 1.7 vCPU-hours."]}}